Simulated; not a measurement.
{"formula": "ZrCo2Ni", "space_group": "P4/mmm", "property": "relaxed structure and formation energy", "method": {"name": "r²SCAN", "program": "dft", "known_error": "On magnetic metals in our tests, it missed measured formation enthalpies by 0.08 eV per atom and volumes by 2% on average. Its competing phases and elements may have used any of our builds. Put on one zero, their energies agreed within 0.13 meV per atom in nine of ten, but about one magnetic run in fifty ended in another state."}, "notes": ["A learned potential took the relaxation's first steps, and DFT finished it. No distortion of lower symmetry was looked for, except any that an order of spins or orbitals brings, so the crystal may be unstable against one.", "The hull is built from a list of measured and predicted phases of these elements, in the same method. Most of those were relaxed by a learned potential and then loosely by DFT, which in a few left the potential's cell as it was.", "In our tests the cohesive energies of 22 transition metals missed by 0.4 eV per atom on average, and a compound carries its elements' errors in proportion.", "The states at the Fermi level are averaged over about 0.1 eV.", "The formation energy is relative to ω-Zr (lower in r²SCAN than its usual form), ferromagnetic fcc Co (lower in r²SCAN than its usual form) and ferromagnetic fcc Ni.", "Our list of phases has no other structure of this formula, so none was compared.", "r²SCAN puts the magnetic metals Cr, Fe and Co too low in energy beside many of their compounds, so one that has been made can seem unstable, most of all where that element is among its competing phases. In our tests, the formation energies of CoSb, Co₂P, Zr₂Co, HfCo₂, FeGe, FeSi and Cr₃Si lay about 0.1 to 0.2 eV per atom above measured ones, but those of Pt's alloys with Cr or Fe (CrPt₃, FePt, FePt₃ and Fe₃Pt) lay about as far below.", "r²SCAN can give a metal moments that are too large, or that the real one lacks, and can choose the wrong order."], "structure": {"cell": {"a": 3.674, "c": 3.857}, "sites": [["Zr", "1a", 0, 0, 0], ["Co", "2e", 0, 0.5, 0.5], ["Ni", "1c", 0.5, 0.5, 0]], "relaxed_in": "r²SCAN", "before_relaxation": {"source": "a calculated one from the Alexandria database", "space_group": "P4/mmm", "cell": {"a": 3.75, "c": 3.751}, "sites": [["Zr", "1a", 0, 0, 0], ["Co", "2e", 0, 0.5, 0.5], ["Ni", "1c", 0.5, 0.5, 0]]}}, "values": {"formation_energy_eV_per_atom": -0.164, "energy_above_hull_meV_per_atom": 125, "cohesive_energy_eV_per_atom": 5.11, "band_gap_eV": 0.0, "states_at_fermi_level_per_eV_per_atom": 0.55, "unenhanced_sommerfeld_coefficient_mJ_per_K2_per_mol_of_atoms": 1.31, "density_g_per_cm3": 8.54, "volume_Å3_per_atom": 13.01, "magnetic_order": "ferromagnetic", "kind_of_order_is_decided_in_this_method": true, "net_moment_μB_per_formula_unit": 1.78, "dimensions_of_bonding": 3, "is_polar": false, "nearest_neighbours_Å": {"Co–Co": 2.6, "Zr–Ni": 2.6}, "neighbours": {"Zr": "4 Ni at 2.60 Å and 8 Co at 2.66 Å [cuboctahedron]", "Co": "4 Co at 2.60 Å, 4 Zr at 2.66 Å and 4 Ni at 2.66 Å [cuboctahedron]", "Ni": "4 Zr at 2.60 Å and 8 Co at 2.66 Å [cuboctahedron]"}, "shortest_distances_of_other_pairs_Å": {"Zr–Zr": 3.67, "Ni–Ni": 3.67}, "lowest_mixture_of_other_formulas": [{"formula": "Zr6Co23", "space_group": "Fm-3m", "share_of_atoms": 0.569, "formation_energy_eV_per_atom": -0.195, "structure_is_from": "the Materials Project"}, {"formula": "ZrNi3", "space_group": "P6_3/mmc", "share_of_atoms": 0.333, "formation_energy_eV_per_atom": -0.441, "structure_is_from": "the Materials Project"}, {"formula": "ZrCo", "space_group": "Pm-3m", "share_of_atoms": 0.098, "formation_energy_eV_per_atom": -0.318, "structure_is_from": "the Materials Project"}], "energy_above_that_mixture_meV_per_atom": 125}, "run_times": {"relaxation_and_ground_state": ["The learned potential PET-OMat, first guess at the structure, which DFT may not use (4 atoms): 9 s on 4 vCPUs (AMD EPYC).", "r²SCAN single point, 14 runs: from 8 s (4 atoms, 180 k-points, spin-polarised) to 50 s (16 atoms, 216 k-points, spin-polarised, light settings) on 4 vCPUs (Intel Xeon), summing to 6.2 min.", "r²SCAN single point, 2 runs (16 atoms, spin-polarised): 13 s (256 k-points, light settings) and 78 s (972 k-points) on 16 vCPUs (Intel Xeon).", "r²SCAN relaxation (4 atoms, 686 k-points, spin-polarised, 6 steps): 25 s on 4 vCPUs (Intel Xeon).", "r²SCAN relaxation, 5 runs (spin-polarised): from 7 s (8 atoms, 384 k-points, 6 steps) to 42 s (16 atoms, 972 k-points, 5 steps) on 16 vCPUs, summing to 98 s.", "r²SCAN single point with band energies (4 atoms, 3,888 k-points, bands at 356 k-points, spin-polarised): 6 s on 16 vCPUs (AMD EPYC).", "Together these used 79 vCPU-minutes."]}}